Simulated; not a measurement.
{"formula": "GdTa3O9", "space_group": "P-1", "property": "relaxed structure and formation energy", "method": {"name": "r²SCAN", "program": "dft", "known_error": "On oxides and halides in our tests, it missed measured formation enthalpies by 0.07 eV per atom and volumes by 1% on average. Its competing phases and elements may have used any of our builds. Put on one zero, their energies agreed within 0.13 meV per atom in nine of ten, but about one magnetic run in fifty ended in another state."}, "notes": ["DFT took every step of the relaxation. No distortion of lower symmetry was looked for, except any that an order of spins or orbitals brings, so the crystal may be unstable against one.", "The values with spin–orbit coupling rest on a further run, with no atom moved and the spins started along c. All the others leave it out.", "The hull is built from a list of measured and predicted phases of these elements, in the same method. Most of those were relaxed by a learned potential and then loosely by DFT, which in a few left the potential's cell as it was.", "In our tests the cohesive energies of 22 transition metals missed by 0.4 eV per atom on average, and a compound carries its elements' errors in proportion.", "A label such as Gd1 counts that element's sites, in the structure's order.", "The formation energy is relative to ferromagnetic hcp Gd, bcc Ta and O₂ molecules.", "In a wide-gap oxide of Ti, V, Nb, Ta, Mo or W, the gap in r²SCAN is typically 0 to 15% below the measured edge of absorption, by our tests.", "r²SCAN can choose the wrong magnetic order, or give one to a crystal that really has none."], "caution": "Some of these results are doubtful; see the notes after them.", "values": {"formation_energy_eV_per_atom": -3.269, "energy_above_hull_meV_per_atom": 25, "cohesive_energy_eV_per_atom": 7.38, "band_gap_eV": 3.32, "density_g_per_cm3": 8.03, "volume_Å3_per_atom": 13.43, "magnetic_order": "antiferromagnetic", "kind_of_order_is_decided_in_this_method": false, "net_moment_μB_per_formula_unit": 0.0, "formation_energy_with_spin_orbit_eV_per_atom": -3.265, "band_gap_with_spin_orbit_eV": 3.26, "dimensions_of_bonding": 3, "is_polar": false, "nearest_neighbours_Å": {"Ta–O": 1.88, "Gd–O": 2.31}, "neighbours": {"Gd1": "9 O at 2.31 to 2.67 Å [3 more O at 3.07 to 3.15 Å]", "Gd2": "11 O (8 at 2.31 to 2.59 and 3 at 2.93 to 3.05 Å) [1 more O at 3.15 Å]", "Ta1, Ta2, Ta3, Ta4, Ta5 and Ta6": "6 O at 1.88 to 2.14 Å [TaO₆ octahedron, uneven bonds, angles 75 to 102°]", "O1, O2, O7 and O11": "2 Ta at 2.05 to 2.14 Å and 2 Gd at 2.31 to 2.57 Å", "O3, O4, O5, O6, O14, O15, O17 and O18": "2 Ta at 1.91 to 2.01 Å (149 to 162° apart) and 1 Gd at 2.35 to 2.61 Å", "O8, O9, O10 and O16": "2 Ta at 1.88 to 1.96 Å (157 to 162° apart)", "O12": "2 Ta at 1.98 and 1.99 Å (161° apart) and 2 Gd at 2.67 and 2.93 Å", "O13": "2 Ta at 1.90 and 1.96 Å (166° apart) and 1 Gd at 3.01 Å"}, "shortest_distances_of_other_pairs_Å": {"Gd–Ta": 3.37, "Gd–Gd": 3.74, "Ta–Ta": 3.75}, "lowest_mixture_of_other_formulas": [{"formula": "GdTa7O19", "space_group": "P-6c2", "share_of_atoms": 0.692, "formation_energy_eV_per_atom": -3.196, "structure_is_from": "the Materials Project"}, {"formula": "GdTaO4", "space_group": "P2/c", "share_of_atoms": 0.308, "formation_energy_eV_per_atom": -3.512, "structure_is_from": "the Materials Project"}], "energy_above_that_mixture_meV_per_atom": 24}, "structure": {"cell": {"a": 5.456, "b": 9.475, "c": 13.514, "alpha": 89.17, "beta": 90.29, "gamma": 89.99}, "sites": [["Gd", "2i", 0.2519, 0.0828, 0.4196], ["Gd", "2i", 0.2545, 0.4196, 0.0784], ["Ta", "2i", 0.2478, 0.4197, 0.3312], ["Ta", "2i", 0.245, 0.0796, 0.1698], ["Ta", "2i", 0.2529, 0.0899, 0.6701], ["Ta", "2i", 0.2554, 0.731, 0.4993], ["Ta", "2i", 0.2564, 0.7684, -0.0001], ["Ta", "2i", 0.249, 0.4111, 0.829], ["O", "2i", 0.0224, 0.6269, 0.0701], ["O", "2i", 0.0229, 0.876, 0.4309], ["O", "2i", 0.0354, 0.2067, 0.0886], ["O", "2i", -0.0204, 0.0311, 0.2647], ["O", "2i", 0.0373, 0.2978, 0.4152], ["O", "2i", -0.0124, 0.4633, 0.2315], ["O", "2i", 0.3252, 0.9254, 0.5732], ["O", "2i", 0.1853, 0.5868, 0.4087], ["O", "2i", 0.1868, 0.9176, 0.0858], ["O", "2i", 0.1925, 0.2537, 0.7471], ["O", "2i", 0.3227, 0.5712, 0.931], ["O", "2i", 0.3024, 0.243, 0.257], ["O", "2i", 0.5288, 0.1441, 0.0928], ["O", "2i", 0.4577, 0.5167, 0.2312], ["O", "2i", 0.4517, -0.0278, 0.2661], ["O", "2i", 0.5351, 0.3661, 0.4104], ["O", "2i", 0.4584, 0.3042, 0.9269], ["O", "2i", 0.5436, 0.8056, 0.4302]], "relaxed_in": "r²SCAN", "before_relaxation": {"source": "a calculated one from the Materials Project", "space_group": "P-1", "cell": {"a": 5.587, "b": 9.706, "c": 13.697, "alpha": 89.62, "beta": 90, "gamma": 89.99}, "sites": [["Gd", "2i", 0.2235, 0.0744, 0.4262], ["Gd", "2i", 0.225, 0.4164, 0.0818], ["Ta", "2i", 0.2474, 0.4155, 0.3332], ["Ta", "2i", 0.2478, 0.0832, 0.1661], ["Ta", "2i", 0.2536, 0.0848, 0.6744], ["Ta", "2i", 0.2536, 0.7366, 0.4991], ["Ta", "2i", 0.2543, 0.761, 0.0014], ["Ta", "2i", 0.2547, 0.4159, 0.8278], ["O", "2i", 0.0003, 0.6484, 0.0738], ["O", "2i", 0.0002, 0.852, 0.426], ["O", "2i", 0.0119, 0.1893, 0.0868], ["O", "2i", 0.0131, 0.0089, 0.2615], ["O", "2i", 0.0129, 0.315, 0.4152], ["O", "2i", 0.0126, 0.4873, 0.2358], ["O", "2i", 0.2304, 0.9247, 0.575], ["O", "2i", 0.2427, 0.5839, 0.4128], ["O", "2i", 0.2435, 0.9199, 0.0831], ["O", "2i", 0.245, 0.2524, 0.7477], ["O", "2i", 0.2449, 0.574, 0.9263], ["O", "2i", 0.2551, 0.251, 0.249], ["O", "2i", 0.4895, 0.1832, 0.0856], ["O", "2i", 0.4896, 0.4915, 0.2401], ["O", "2i", 0.4924, 0.008, 0.258], ["O", "2i", 0.4926, 0.3206, 0.4149], ["O", "2i", 0.4997, 0.3479, 0.9244], ["O", "2i", 0.4997, 0.8566, 0.4283]]}}, "notes_on_the_results": {"notes": ["The lowest orders that were compared lie within 1 meV per magnetic atom of each other, so in this method the crystal would order only below about 10 K, if at all, unless other pairs of spins couple more strongly.", "The crystal's relaxation moved far from the starting structure.", "Through its 9 O, Gd1 shares faces with 2 Ta, edges with 2 Gd and 6 Ta, and a corner with 1 Gd. Through its 11 O, Gd2 shares faces with 1 Gd and 6 Ta, edges with 1 Gd and 2 Ta, and a corner with 1 Gd. Through its 6 O, each Ta shares faces with 0 to 2 Gd, edges with 0 to 3 Gd, and corners with 6 Ta (Ta–O–Ta 147 to 166°).", "Started from a learned potential's guess instead, DFT ends with 24 of the 52 atoms over 0.15 Å from the places that are given, by up to 0.78 Å for O. That is 20 meV lower for all 52 atoms together.", "The crystal lies 25 meV per atom above another structure of this formula, one from the Materials Project in space group P2_1/m. That structure has a formation energy of −3.294 eV per atom and 12.5 Å³ per atom, and is listed with 26 atoms in its primitive cell. On its own mesh of k-points, that structure's gap is 3.9 eV in r²SCAN (a full calculation may find another magnetic order, and a gap that differs by about 1 eV).", "The magnetic order is undecided, since the lowest states are too close to rank with confidence.", "Whether the band gap is direct is left open, since the calculated cell is nearly 3 copies of a smaller one, whose bands it folds together."]}, "run_times": {"relaxation_and_ground_state": ["The learned potential PET-OMat, first guess at the structure, which DFT may not use (52 atoms): 29 s on 4 vCPUs (AMD EPYC).", "r²SCAN single point, 87 runs (spin-polarised): from 17 s (52 atoms, 18 k-points, light settings) to 2.7 min (52 atoms, 60 k-points) on 16 vCPUs, summing to 80 min.", "r²SCAN relaxation, 6 runs (52 atoms, spin-polarised): from 46 s (8 k-points, 9 steps) to 2.2 min (60 k-points, 2 steps) on 16 vCPUs, summing to 8.3 min.", "r²SCAN single point with band energies, 3 runs (52 atoms, spin-polarised): from 58 s (12 k-points, bands at 13 k-points) to 3.2 min (60 k-points, bands at 81 k-points) on 16 vCPUs (AMD EPYC), summing to 6.7 min.", "r²SCAN+SOC single point with band energies (52 atoms, 12 k-points, bands at 13 k-points): 2.3 min on 16 vCPUs (AMD EPYC).", "Together these used 26 vCPU-hours."]}}